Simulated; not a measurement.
{"formula": "Mo5Al", "space_group": "C2/m", "property": "plasma frequency and Fermi velocity", "method": {"name": "r²SCAN", "program": "The DFT code and BoltzTraP2 26.3.1", "known_error": "In our tests on 28 metals, its plasma frequencies missed the measured ones by 13% in the median and were mostly too high, most of all in the magnets Fe and FeSn, at 1.7 and 2.6 times the measured."}, "notes": ["BoltzTraP2 interpolated the bands from 1677 irreducible k-points. The sums over the Fermi surface are at 300 K, without spin–orbit coupling. The plasma frequency is Drude's, unscreened. All electrons are taken to have one mean free path λ, which isn't calculated. Correlations that make electrons heavier are left out."], "structure": {"cell": {"a": 9.868, "b": 3.148, "c": 6.313, "beta": 108.82}, "sites": [["Mo", "2a", 0, 0, 0], ["Mo", "4i", 0.3251, 0, 0.667], ["Mo", "4i", 0.3323, 0, 0.1612], ["Al", "2c", 0, 0, 0.5]], "relaxed_in": "r²SCAN", "starting_structure": "a calculated one from the Alexandria database"}, "values": {"plasma_frequency_eV": 3.64, "rms_fermi_velocity_1e5_m_per_s": 3.85, "resistivity_times_mean_free_path_1e-16_ohm_m2": 15.6, "lowest_plasma_frequency_eV": 3.47, "highest_plasma_frequency_eV": 3.91, "resistivity_times_mean_free_path_along_best_axis_1e-16_ohm_m2": 15.1, "resistivity_times_mean_free_path_along_worst_axis_1e-16_ohm_m2": 16.6}, "ground_state": {"method": "r²SCAN", "program": "dft", "energy_above_hull_meV_per_atom": 89, "magnetic_order": "none"}, "notes_on_the_results": {"notes": ["The plasma frequency is 3.91 eV along b, 3.54 at 2° from the normal to the bc plane and 3.47 at 2° from c, with a root mean square of 3.64. On their own k-mesh, these sums have 0.53 states per eV and atom at the Fermi level.", "The resistivity times λ is 16.6 × 10⁻¹⁶ Ω m² at 16° from c and 15.1 across that direction, with a harmonic mean of 15.6."]}, "run_times": {"this_property": ["r²SCAN single point with band energies, 5 runs (6 atoms, 525 k-points): from 7 s (bands at 239 k-points) to 33 s (bands at 320 k-points) on 16 vCPUs, summing to 68 s.", "BoltzTraP2, band interpolation and Boltzmann transport, 3 runs (6 atoms, 6 bands): from 4 s (239 irreducible k-points) to 14 s (1,677 irreducible k-points) on 4 vCPUs (AMD EPYC), summing to 23 s.", "Together these used 20 vCPU-minutes."]}}